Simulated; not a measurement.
{"material": "amorphous In₇₄Al₁₃Hf₁₃ oxide", "nominal_atomic_percent": {"Al": 5.07, "Hf": 5.07, "In": 28.85, "O": 61.01}, "how_its_cells_were_made": "The learned potential PET-MAD-S 1.6 cooled 6 melts of about 100 atoms (starting temperature 3200 to 3800 K) at 71 to 250 K/ps, with its pressure corrected to DFT's, to 45% of their starting temperature, and then to 300 K in a few ps. VASP, in r²SCAN+rVV10 without spin, then relaxed each glass's atoms and volume at 0 K. Springs kept the hot anions from pairing. So fast a quench leaves more disorder than a real glass has, and the composition may really crystallise or unmix.", "cell": "Number 1 of 6. One cell's values scatter about the glass's.", "atoms_in_the_cell": {"Al": 5, "Hf": 5, "In": 29, "O": 61}, "structure": {"method": "A learned potential's quench, last relaxed in r²SCAN+rVV10 by our DFT code.", "cubic_cell_side_angstrom": 10.938, "positions_angstrom": {"Al": [[7.12, 4.99, 10.9], [10.84, 4.1, 6.67], [5.91, 2.03, 6.57], [7.27, 1.95, 10.57], [8.49, 3.25, 8.13]], "Hf": [[5.3, 4.86, 8.49], [6.96, 9.95, 1.63], [5.12, 7.65, 6.7], [4.96, 10.65, 9.24], [1.74, 0.68, 0.53]], "In": [[0.79, 10.27, 3.46], [3.1, 3.05, 6.2], [4.06, 0.64, 3.61], [2.32, 10.4, 6.41], [10.16, 0.73, 8.81], [3.29, 5.41, 3.36], [9.27, 1.29, 2.25], [10.15, 6.28, 9.27], [9.21, 1.67, 5.53], [3.75, 6.04, 0.22], [3.67, 8.41, 3.77], [8.26, 6.3, 6.49], [0.23, 7.2, 4.28], [2.06, 6.48, 6.74], [6.19, 2.93, 3.23], [3.89, 9.06, 0.93], [7.58, 8.37, 9.64], [7.31, 10.13, 7.13], [1.03, 2.48, 3.8], [0.38, 4.95, 1.16], [8.86, 7.01, 1.5], [10.73, 9.05, 0.84], [1.74, 3.36, 9.5], [6.3, 6.35, 3.28], [10.3, 8.89, 6.99], [4.52, 2.62, 0.33], [8.37, 9.1, 4.34], [9.14, 4.39, 3.55], [2.06, 8.89, 8.95]], "O": [[10.09, 2.39, 7.38], [6.62, 3.34, 0.56], [5.65, 5.83, 10.35], [5.76, 0.51, 7.42], [2.15, 1.37, 5.51], [3.33, 7.85, 10.26], [3.61, 0.01, 10.93], [8.98, 10.52, 5.95], [3.82, 10.07, 4.98], [0.74, 7.41, 8.21], [2.29, 6.88, 4.43], [10.51, 0.94, 4.02], [2.13, 0.96, 2.7], [2.36, 5.24, 1.51], [5.1, 9.85, 2.53], [1.16, 9.82, 10.54], [1.57, 3.89, 7.44], [0.88, 9.19, 5.28], [7.74, 0.79, 0.86], [9.46, 7.7, 5.42], [2.48, 2.57, 0.44], [3.24, 10.62, 8.32], [8.15, 2.54, 3.63], [8.57, 8.95, 0.54], [0.58, 10.31, 7.8], [4.39, 7.13, 2.04], [5.15, 4.64, 2.97], [4.81, 3.19, 7.34], [3.73, 4.24, 9.79], [5.69, 1.47, 9.91], [3.15, 8.32, 7.02], [8.6, 10.2, 8.79], [5.23, 2.0, 4.93], [5.88, 8.91, 8.31], [10.57, 3.2, 2.2], [0.79, 1.53, 9.87], [7.95, 10.74, 3.2], [6.81, 8.6, 5.8], [10.27, 8.7, 2.94], [5.01, 1.71, 2.12], [2.49, 3.84, 4.4], [3.95, 5.9, 7.34], [8.91, 7.62, 8.09], [7.58, 2.54, 6.69], [0.19, 4.6, 10.08], [8.25, 6.34, 10.38], [7.37, 8.06, 2.7], [10.73, 7.0, 0.34], [5.95, 9.5, 10.79], [9.4, 4.79, 7.62], [2.22, 9.13, 2.32], [6.4, 6.24, 7.41], [10.84, 0.15, 1.45], [7.14, 4.12, 9.04], [4.92, 7.01, 4.78], [10.39, 3.46, 5.05], [0.33, 5.74, 5.95], [10.32, 5.93, 2.8], [7.72, 5.45, 4.66], [7.68, 5.31, 1.79], [8.66, 2.12, 9.52]]}}, "density": {"method": "The volume that VASP's r²SCAN+rVV10 gave after the learned potential's quench.", "known_error": "It was 4% from the measured density (root mean square) in 45 oxide glasses and dense films.", "g_per_cm3": 6.77}, "thermal_conductivity": {"method": "Calculated by the harmonic theory of Allen and Feldman, in r²SCAN+rVV10 without spin, by our plane-wave PAW DFT code. That relaxed the cell's atoms again at its volume, to 0.003 eV/Å, and found its force constants by perturbation theory, at 500 eV and Γ. They were interpolated to 4×4×4 wavevectors, with the long-ranged forces of the Born charges. A mode's diffusivity sums its couplings to the others by the heat flux, and we gave that sum's delta function a Gaussian's standard deviation of 1.1 meV, which is four spacings of the lower half of the modes. The modes have Bose–Einstein statistics, and the structure is frozen at every temperature. Anharmonicity, the long free paths of sound waves, any electrons' heat and a film's interfaces are left out.", "known_error": "It usually reads low, and it failed its check on films. For about 55 bulk oxide glasses at room temperature, it gave a median 0.8 of the measured value, and 0.65 to 1.1 for eight in ten. About a quarter of those were measured as diffusivities, which we multiplied by our own heat capacities. For 19 oxide and nitride films the median was 0.8 too, but that range was 0.5 to 1.6, and it predicted the changes between one laboratory's films no better than assuming none. In–Zn and In–Ga–Zn oxides read 0.45 to 0.75, and no oxide of Hf or Zr could be checked. Other temperatures are nearly unchecked, and the cold values can be much lower still, as Si₃N₄'s was at 100 K.", "at_300_k_w_per_m_k": 0.767, "along_x_y_and_z_at_300_k_w_per_m_k": [0.77, 0.749, 0.782], "by_temperature_w_per_m_k": {"100 K": 0.417, "150 K": 0.555, "200 K": 0.652, "250 K": 0.72, "300 K": 0.767, "400 K": 0.824, "500 K": 0.855, "600 K": 0.874}}, "dielectric_response": {"method": "Perturbation theory in r²SCAN+rVV10 by our DFT code, on a shifted 2×2×2 mesh, with the ions' part from the harmonic modes at Γ. One soft mode can dominate that part in a cell.", "known_error": "These weren't themselves checked against measurements. In 356 oxide cells both constants were a median 2% above those of a method in VASP, whose static constant erred by about 25% against measured oxides. That one was 1.6 to 1.8 times too high for five of nine films with much La or Zr, and only 0.4 to 0.6 of the four highest measured constants, those of Nb₂O₅, SrTa₂O₆, LaLuO₃ and a bismuth borate.", "electronic_dielectric_constant": 4.12, "static_dielectric_constant": 15.5, "mean_born_charges_e": {"Al": 2.94, "Hf": 4.83, "In": 3.23, "O": -2.17}}, "notes_on_the_results": {"remarks": ["2 of the 6 melts showed Bragg peaks at first, and ended amorphous only when cooled again, faster."]}, "run_times": ["r²SCAN+rVV10 relaxation, perturbation theory with a field and Allen–Feldman sums in our DFT code (100 atoms): 645 s on 16 vCPUs (AMD EPYC)."]}